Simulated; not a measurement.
{"formula": "TiCoAs", "space_group": "Pnma", "property": "Seebeck coefficient against doping and temperature", "of": {"carriers": "electrons"}, "method": {"name": "Boltzmann equation at a constant relaxation time, on HSE06's bands with spin–orbit coupling, as our own script fitted them to its levels and r²SCAN's", "program": "The DFT code and BoltzTraP2 26.3.1", "known_error": "In our tests on five undoped semimetals at 300 K, it had the wrong sign in two, and missed the measured coefficients by 8 to 79 μV/K, while it gave another, Fe₂VAl, a false gap of about 1 eV. In later tests with the DFT code on ScAs and WSi₂, whose bands overlap by over 1 eV, it had the right signs, and missed their small coefficients by up to 7 μV/K. Our only test on a doped crystal whose bands overlap by over 0.1 eV in r²SCAN was Cu₃SbSe₄, which is really a semiconductor, and there it missed measured coefficients by up to 370 μV/K."}, "notes": ["BoltzTraP2 interpolated the bands from 701 k-points that symmetry leaves distinct, and misses further points near the edges by about 3 meV.", "Each mass is that of one parabolic band with as many electrons and the same conductivity or Seebeck coefficient. Those are of the electrons alone, and count the undoped crystal's own among them.", "The values without an axis are for grains of all orientations side by side.", "While one sign of carrier conducts, the coefficient depends on how the relaxation time changes with energy, and not on its length. The second set of values has scattering in proportion to the density of states, which in doped crystals missed measurements by more, nearly always falling short, and sometimes had the wrong sign. Among undoped semimetals it had the measured sign in CoSi, NbP, NbAs, TaAs and ScAs, but on r²SCAN's bands not in Fe₂VAl.", "Doping only moves the Fermi level in the static crystal's bands, which is crude at 10²¹ per cm³. Phonon drag and polarons are left out, and whether the crystal can be so doped or so heated isn't calculated.", "The remaining notes are on the crystal's structure and ground state.", "r²SCAN puts the magnetic metals Cr, Fe and Co too low in energy beside many of their compounds, so one that has been made can seem unstable, most of all where that element is among its competing phases."], "caution": "Some of these results are doubtful; see the notes after them.", "values": {"net_doping_per_cm3": [1e+18, 1e+19, 1e+20, 1e+21], "seebeck_coefficient_microvolt_per_K": {"300 K": [-11, -12, -19, -30], "600 K": [-16, -17, -23, -46], "900 K": [-14, -14, -19, -45]}, "seebeck_coefficient_with_scattering_by_density_of_states_microvolt_per_K": {"300 K": [-34, -34, -34, -12], "600 K": [-53, -53, -52, -24], "900 K": [-51, -51, -50, -28]}, "seebeck_coefficient_by_axis_microvolt_per_K": {"a": {"300 K": [22, 22, 21, -22], "600 K": [27, 26, 23, -23], "900 K": [22, 22, 18, -21]}, "b": {"300 K": [-19, -20, -30, -35], "600 K": [-26, -27, -35, -55], "900 K": [-24, -24, -29, -54]}, "c": {"300 K": [-33, -34, -38, -25], "600 K": [-34, -34, -39, -44], "900 K": [-22, -22, -27, -45]}}, "conductivity_over_relaxation_time_1e18_per_ohm_m_s": {"300 K": [23, 23, 24, 43], "600 K": [29, 29, 29, 42], "900 K": [35, 35, 36, 43]}, "conductivity_over_relaxation_time_by_axis_1e18_per_ohm_m_s": {"a": {"300 K": [20, 19, 19, 19], "600 K": [20, 20, 20, 20], "900 K": [23, 23, 22, 23]}, "b": {"300 K": [29, 29, 30, 66], "600 K": [39, 39, 41, 64], "900 K": [51, 51, 52, 66]}, "c": {"300 K": [20, 20, 22, 43], "600 K": [26, 26, 27, 41], "900 K": [33, 33, 33, 41]}}, "undoped_seebeck_coefficient_microvolt_per_K": {"300 K": -11, "600 K": -16, "900 K": -13}, "undoped_seebeck_coefficient_with_scattering_by_density_of_states_microvolt_per_K": {"300 K": -34, "600 K": -53, "900 K": -51}, "undoped_seebeck_coefficient_by_axis_microvolt_per_K": {"a": {"300 K": 22, "600 K": 27, "900 K": 22}, "b": {"300 K": -19, "600 K": -26, "900 K": -24}, "c": {"300 K": -33, "600 K": -34, "900 K": -22}}, "undoped_conductivity_over_relaxation_time_1e18_per_ohm_m_s": {"300 K": 23, "600 K": 29, "900 K": 35}, "undoped_conductivity_over_relaxation_time_by_axis_1e18_per_ohm_m_s": {"a": {"300 K": 20, "600 K": 20, "900 K": 23}, "b": {"300 K": 29, "600 K": 39, "900 K": 51}, "c": {"300 K": 20, "600 K": 26, "900 K": 32}}, "undoped_carriers_of_each_sign_per_cm3": {"300 K": 2.3e+20, "600 K": 3.7e+20, "900 K": 5.8e+20}, "fermi_level_above_the_conduction_band_bottom_eV": {"300 K": [0.14, 0.14, 0.15, 0.28], "600 K": [0.15, 0.15, 0.16, 0.28], "900 K": [0.17, 0.17, 0.18, 0.27]}, "conductivity_mass_in_electron_masses": {"300 K": [0.43, 0.43, 0.45, 0.67], "600 K": [0.54, 0.54, 0.55, 0.73], "900 K": [0.69, 0.69, 0.7, 0.85]}, "seebeck_mass_in_electron_masses": {"300 K": [0.98, 0.98, 1.0, 1.0], "600 K": [1.1, 1.1, 1.1, 1.0], "900 K": [1.1, 1.1, 1.1, 1.1]}, "highest_power_factor_over_relaxation_time_1e10_W_per_m_K2_s": {"300 K": 4.4, "600 K": 8.9, "900 K": 8.9}, "doping_at_that_power_factor_per_cm3": {"300 K": 7e+20, "600 K": 1e+21, "900 K": 1e+21}, "seebeck_coefficient_at_that_power_factor_microvolt_per_K": {"300 K": -35, "600 K": -46, "900 K": -45}, "overlap_of_these_bands_eV": 0.23}, "structure": {"cell": {"a": 6.2, "b": 3.679, "c": 6.989}, "sites": [["Ti", "4c", 0.0242, 0.25, 0.1846], ["Co", "4c", 0.1362, 0.25, 0.5623], ["As", "4c", 0.2614, 0.25, 0.8803]], "relaxed_in": "r²SCAN", "starting_structure": "a calculated one from the Materials Cloud three-dimensional crystals database, as copied in the data set Massive Atomic Diversity"}, "ground_state": {"method": "r²SCAN", "program": "dft", "energy_above_hull_meV_per_atom": 95, "magnetic_order": "none"}, "notes_on_the_results": {"notes": ["The bands are r²SCAN's, corrected by a fit to HSE06's own levels at 66 k-points. Near the edges the fit misses a point that is left out of it by about 17 meV, on average.", "The bands have an overlap of 0.23 eV, against an overlap of 0.18 eV in r²SCAN with spin–orbit coupling. A narrow gap or an overlap can change much with the method, and these results with it.", "Within 0.3 eV of their bottom, the conduction bands have minima at a point near k = (0.28, 0, 0.38) (4 valleys). Here k is in the reciprocal axes of the conventional cell. Near the valence band's top the fit misses one of HSE06's own levels by 43 meV. Valleys with a barrier of under 15 meV between them count as one.", "If the real crystal has a gap, even HSE06 may leave it too narrow or closed, since the structure was relaxed without one, which can move the bonds that set it.", "The undoped crystal's own electrons and holes change the coefficient by 10 μV/K or more up to 10²⁰ per cm³ at 300 K, up to 10²¹ at 600 K and up to 10²¹ at 900 K, and the second set's often at heavier doping and lower temperature too. Those values hang on the overlap, and on giving electrons and holes the same relaxation time.", "The undoped values hang on the overlap, and the coefficient above all on the assumption that electrons and holes have the same relaxation time.", "The highest power factor is sought among the dopings of 10¹⁷ to 10²¹ per cm³ that give the coefficient the carriers' own sign, and leave the Fermi level within 0.5 eV of the overlap. At 600 and 900 K it is still rising at one of those limits. At 300, 600 and 900 K its coefficient is under 100 μV/K in size, so the carriers' own conduction of heat would leave a poor thermoelectric.", "The remaining notes are on the crystal's structure and ground state.", "The crystal lies 95 meV per atom above another structure of this formula, one built by analogy with a form of TiCoSb, in space group F-43m."]}, "run_times": {"this_property": ["r²SCAN+SOC single point with band energies, 15 runs (12 atoms, 320 k-points): from 26 s (bands at 8 k-points) to 51 s (bands at 83 k-points) on 16 vCPUs (AMD EPYC), summing to 9.1 min.", "Gaussian-process model of a hybrid's correction to the bands, 5 runs: 3 to 5 s each on 4 vCPUs (Intel Xeon), summing to 20 s.", "HSE06+SOC single point with band energies, 9 runs (12 atoms, 45 k-points, bands at 6 k-points, light settings): 43 to 73 s each on 32 vCPUs (AMD EPYC), summing to 8.8 min.", "BoltzTraP2, band interpolation and Boltzmann transport (12 atoms, 13 bands, 701 irreducible k-points): 25 s on 4 vCPUs (Intel Xeon).", "BoltzTraP2, band interpolation and search for valleys (12 atoms, 13 bands, 701 irreducible k-points): 19 s on 4 vCPUs (Intel Xeon).", "Together these used 7.2 vCPU-hours."]}}